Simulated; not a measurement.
{"formula": "IrSb2", "space_group": "P2_1/c", "property": "surface energy and band edges", "of": {"face": "(1 0 0)", "termination": "Sb, with Ir at 0.74 Å beneath it as cut"}, "method": {"name": "r²SCAN on a slab, with HSE06 for the band edges that are marked so", "program": "our DFT code", "known_error": "In our tests on ten faces, ionisation energies were on average 0.4 eV off in HSE06 and 0.8 in r²SCAN, and up to 1.1 and 1.7 too low (MgO), and seven faces' affinities 0.3 and 0.4 eV off on average, and up to 0.9 and 1.2; the surface energy is untested."}, "notes": ["The band edges given are the crystal's own.", "The surface stress is rough: in our test on one face of a metal, it went from 0.8 to 1.9 N/m with the mesh and the thickness.", "The cut breaks 9.0 Ir–Sb (2.69 Å) bonds per nm², for the two new faces together.", "The slab is bare and stoichiometric. A learned potential (PET-OMat) chose its cut and starting positions, from which r²SCAN relaxed it, with its middle held. A reconstruction may have been missed.", "The values leave out spin–orbit coupling."], "caution": "Some of these results are doubtful; see the notes after them.", "structure": {"cell": {"a": 6.647, "b": 6.594, "c": 6.746, "beta": 114.76}, "sites": [["Ir", "4e", 0.2287, 0.0007, 0.21], ["Sb", "4e", 0.1555, 0.6372, 0.3225], ["Sb", "4e", 0.3505, 0.1338, 0.6223]], "relaxed_in": "r²SCAN", "starting_structure": "a calculated one from the Materials Project", "slab": {"atoms": 36, "thickness_A": 18.1, "surface_cell": {"a": 6.59, "b": 6.75, "gamma": 90.0}}}, "values": {"surface_energy_J_per_m2": 1.06, "ionisation_energy_eV": 4.76, "electron_affinity_eV": 4.2, "ionisation_energy_hse06_eV": 4.78, "electron_affinity_hse06_eV": 4.02, "work_function_eV": 4.8, "gap_at_face_eV": 0.0, "tensile_surface_stress_averaged_over_directions_N_per_m": 0.3, "outer_atoms_move_out_from_slab_middle_A": {"Sb": -0.14}}, "ground_state": {"method": "r²SCAN", "program": "our DFT code", "energy_above_hull_meV_per_atom": 0, "magnetic_order": "none"}, "notes_on_the_results": {"notes": ["The face has states of its own at the Fermi level. Moments or a larger reconstruction could open a gap and lower the energy.", "The band edges in HSE06 rest on its gap for the crystal, of 0.76 eV. In our tests on eight semiconductors of Ru or Ir, HSE06's gaps were 0.3 eV wider than measured on average, and r²SCAN's were the nearer in six.", "HSE06 was run on a mesh that is coarse for a slab with no gap, so its band edges are less sure.", "Another cut of this face gives 1.19 J/m².", "The remaining notes are on the crystal's structure and ground state.", "An estimate puts this formula's other structure higher. It rests on a stored DFT result in ABINIT's r²SCAN, shifted by a fit to the scale of our DFT code's r²SCAN. Only the shift depends on a structure that a learned potential relaxed.", "Without spin–orbit coupling, a narrow gap in r²SCAN of a compound of Sb, Te, Hg or Tl can be too wide as well as too narrow."]}, "run_times": {"this_property": ["The learned potential PET-OMat, first guess at the structure, which DFT may not use (12 atoms): 12 s on 4 vCPUs (AMD EPYC).", "The learned potential PET-OMat, screening and relaxations of candidate slabs, 3 runs (at most 128 atoms): from 29 s (1 face) to 3.0 min (14 faces) on 16 vCPUs (Intel Xeon), summing to 4.2 min.", "Our DFT code, r²SCAN relaxation in a fixed cell, 11 runs (cell with vacuum): from 22 s (24 atoms, 16 k-points, 6 steps) to 77 s (36 atoms, 36 k-points, 4 steps) on 16 vCPUs (AMD EPYC), summing to 7.9 min.", "Our DFT code, r²SCAN single point, 11 runs: from 14 s (24 atoms, 25 k-points, cell with vacuum) to 76 s (12 atoms, 891 k-points) on 16 vCPUs, summing to 8.0 min.", "Our DFT code, r²SCAN single point, 5 runs: from 20 s (24 atoms, 9 k-points, cell with vacuum) to 35 s (24 atoms, 12 k-points, cell with vacuum) on 4 vCPUs, summing to 2.3 min.", "Our DFT code, r²SCAN single point with band energies, 2 runs (36 atoms, cell with vacuum): 59 s (81 k-points, bands at 16 k-points) and 64 s (25 k-points, bands at 20 k-points) on 16 vCPUs (AMD EPYC).", "Our DFT code, r²SCAN single point with band energies, 2 runs (12 atoms, bands at 1 k-point): 11 s (64 k-points) and 28 s (72 k-points) on 4 vCPUs.", "Our DFT code, HSE06 single point with band energies (12 atoms, 64 k-points, bands at 8 k-points): 49 s on 16 vCPUs (AMD EPYC).", "Our DFT code, HSE06 single point, 4 runs (24 atoms, cell with vacuum): from 56 s (12 k-points) to 2.2 min (16 k-points) on 16 vCPUs, summing to 6.3 min.", "Together these used 8.0 vCPU-hours.", "These runs were for 4 cuts of its faces together."]}}